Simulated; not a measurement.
{"formula": "C36H28Fe3N10S2", "space_group": "P-1", "property": "relaxed structure and formation energy", "method": {"name": "r²SCAN+rVV10", "program": "dft", "known_error": "On molecular and organic crystals with hydrogen in our tests, none with a Hubbard U, it put 14 formation energies 0.1 eV per atom below their measured enthalpies, and made volumes 5% too small, on average. Its competing phases and elements may have used any of our builds. Put on one zero, their energies agreed within 0.13 meV per atom in nine of ten, but about one magnetic run in fifty ended in another state."}, "notes": ["The hull is built from a list of measured and predicted phases of these elements, in the same method. Most of those were relaxed by a learned potential and then loosely by DFT, which in a few left the potential's cell as it was.", "In our tests the cohesive energies of 22 transition metals missed by 0.4 eV per atom on average, and a compound carries its elements' errors in proportion.", "The formation energy leaves out zero-point energy, which matters with so much hydrogen.", "The cohesive energy is relative to free atoms, and not to free molecules.", "An organic compound can lie far above the hull and still keep, since its bonds change only over high barriers.", "The groups are judged by their atoms' distances, and leave out bonds to metals.", "A label such as Fe1 counts that element's sites, in the structure's order.", "Our list of phases has no other structure of this formula, so none was compared."], "caution": "Some of these results are doubtful; see the notes after them.", "values": {"formation_energy_eV_per_atom": 0.063, "energy_above_hull_meV_per_atom": 266, "cohesive_energy_eV_per_atom": 5.15, "band_gap_eV": 1.64, "gap_is_direct": true, "least_direct_gap_eV": 1.64, "density_g_per_cm3": 1.72, "volume_Å3_per_atom": 10.16, "magnetic_order": "none", "covalent_groups_of_non_metals_per_formula_unit": {"C12H9N4": 2, "C5H5": 2, "CNS": 2}, "dimensions_of_bonding": 0, "is_polar": false, "nearest_neighbours_Å": {"C–H": 1.08, "C–N": 1.18, "N–N": 1.31, "C–S": 1.62, "Fe–N": 1.92, "Fe–C": 2.01}, "neighbours": {"Fe1": "6 N (2 at 1.92, 2 at 1.94 and 2 at 1.98 Å) [FeN₆ octahedron, angles 81 to 99°]", "Fe2": "10 C (1 at 2.01, 6 at 2.03 and 3 at 2.04 Å)", "C1, C2, C3, C4, C6, C7, C9, C11 and C13": "1 H at 1.08 Å, 2 C at 1.43 Å (C–C–C 107 to 109°) and 1 Fe at 2.03 to 2.04 Å", "C5": "1 N at 1.40 Å, 2 C at 1.43 Å and 1 Fe at 2.01 Å", "C8": "1 N at 1.18 Å and 1 S at 1.62 Å (N–C–S 177°)", "C10 and C14": "1 N at 1.36 Å and 2 C at 1.37 to 1.44 Å", "C12 and C15": "1 H at 1.08 Å, 1 N at 1.34 to 1.35 Å and 1 C at 1.37 to 1.39 Å (N–C–C 104 to 122°)", "C16, C17 and C18": "1 H at 1.08 Å and 2 C at 1.38 to 1.39 Å (C–C–C 118 to 120°)", "N1": "2 N at 1.31 and 1.35 Å (106° apart)", "N2": "1 N at 1.31 Å, 1 C at 1.36 Å (N–N–C 110°) and 1 Fe at 1.94 Å", "N3": "1 C at 1.18 Å and 1 Fe at 1.92 Å (C–N–Fe 156°)", "N4": "1 N at 1.35 Å and 2 C at 1.35 and 1.40 Å", "N5": "2 C at 1.34 and 1.36 Å (118° apart) and 1 Fe at 1.98 Å", "H1, H2, H3, H4, H5, H6, H7, H8, H9, H10, H11, H12, H13 and H14": "1 C at 1.08 Å", "S": "1 C at 1.62 Å"}, "lowest_mixture_of_other_formulas": [{"formula": "NH3", "space_group": "P2_13", "share_of_atoms": 0.473, "formation_energy_eV_per_atom": -0.365, "structure_is_from": "the Materials Project"}, {"formula": "C", "share_of_atoms": 0.456}, {"formula": "FeS", "space_group": "P4/nmm", "share_of_atoms": 0.051, "formation_energy_eV_per_atom": -0.532, "structure_is_from": "the Materials Project"}, {"formula": "FeN", "space_group": "F-43m", "share_of_atoms": 0.016, "formation_energy_eV_per_atom": -0.187, "structure_is_from": "the Materials Project"}, {"formula": "Fe8N", "space_group": "I4/mmm", "share_of_atoms": 0.005, "formation_energy_eV_per_atom": -0.074, "structure_is_from": "the Materials Project"}], "energy_above_that_mixture_meV_per_atom": 266}, "structure": {"cell": {"a": 7.486, "b": 10.161, "c": 11.934, "alpha": 112.53, "beta": 92.96, "gamma": 104.09}, "sites": [["Fe", "1a", 0, 0, 0], ["Fe", "2i", 0.0317, 0.6938, 0.3519], ["C", "2i", 0.0561, 0.3841, 0.8316], ["C", "2i", 0.09, 0.2439, 0.7684], ["C", "2i", 0.1158, 0.69, 0.5149], ["C", "2i", 0.1469, 0.8395, 0.527], ["C", "2i", 0.1535, 0.482, 0.7809], ["C", "2i", 0.2073, 0.2566, 0.6803], ["C", "2i", 0.2186, 0.6195, 0.4244], ["C", "2i", 0.2176, 0.1328, 0.2581], ["C", "2i", 0.2474, 0.4045, 0.6872], ["C", "2i", 0.242, 0.8664, 0.8605], ["C", "2i", 0.2688, 0.8616, 0.4436], ["C", "2i", 0.2843, 0.7367, 0.7949], ["C", "2i", 0.3128, 0.7255, 0.3804], ["C", "2i", 0.3223, 0.0212, 0.8882], ["C", "2i", 0.3189, 0.2558, 1.0207], ["C", "2i", 0.4352, 0.7703, 0.1], ["C", "2i", 0.4819, 0.0775, 0.8476], ["C", "2i", 0.5151, 0.6808, 0.0095], ["N", "2i", 0.0525, 0.6924, 0.8984], ["N", "2i", 0.1005, 0.8338, 0.9215], ["N", "2i", 0.125, 0.0532, 0.162], ["N", "2i", 0.1642, 0.6332, 0.8207], ["N", "2i", 0.2354, 0.1093, 0.9691], ["H", "2i", 0.0243, 0.6389, 0.5631], ["H", "2i", 0.0319, 0.1449, 0.7835], ["H", "2i", 0.0249, 0.5874, 0.0951], ["H", "2i", 0.0814, 0.9187, 0.5852], ["H", "2i", 0.2243, 0.5058, 0.3934], ["H", "2i", 0.253, 0.1687, 0.6149], ["H", "2i", 0.2489, 0.3228, 0.0872], ["H", "2i", 0.3152, 0.9622, 0.4285], ["H", "2i", 0.3081, 0.7237, 0.1277], ["H", "2i", 0.3284, 0.4479, 0.6302], ["H", "2i", 0.3865, 0.7128, 0.735], ["H", "2i", 0.4011, 0.7053, 0.3105], ["H", "2i", 0.4496, 0.5626, -0.0387], ["H", "2i", 0.4592, -0.0019, 0.2208], ["S", "2i", 0.3526, 0.2363, 0.3891]], "relaxed_in": "r²SCAN+rVV10", "before_relaxation": {"source": "a measured one from the Crystallography Open Database", "space_group": "P-1", "cell": {"a": 7.94, "b": 10.66, "c": 11.81, "alpha": 113.84, "beta": 92.39, "gamma": 108.15}, "sites": [["Fe", "1a", 0, 0, 0], ["Fe", "2i", 0.0304, 0.7062, 0.3592], ["C", "2i", 0.0413, 0.3816, 0.8333], ["C", "2i", 0.0749, 0.2476, 0.7738], ["C", "2i", 0.0944, 0.7168, 0.5331], ["C", "2i", 0.1305, 0.8601, 0.5429], ["C", "2i", 0.1451, 0.4779, 0.7854], ["C", "2i", 0.1979, 0.2634, 0.6925], ["C", "2i", 0.2004, 0.651, 0.4503], ["C", "2i", 0.2314, 0.1703, 0.2733], ["C", "2i", 0.2426, 0.4067, 0.6983], ["C", "2i", 0.248, 0.855, 0.8672], ["C", "2i", 0.2597, 0.8836, 0.4656], ["C", "2i", 0.2857, 0.7303, 0.8046], ["C", "2i", 0.3019, 0.7545, 0.4093], ["C", "2i", 0.3365, 0.0065, 0.8865], ["C", "2i", 0.3463, 0.2453, 0.9871], ["C", "2i", 0.4256, 0.8034, 0.1303], ["C", "2i", 0.4904, 0.0483, 0.8383], ["C", "2i", 0.4962, 0.7035, 0.054], ["N", "2i", 0.0485, 0.6804, 0.896], ["N", "2i", 0.1031, 0.8203, 0.9218], ["N", "2i", 0.1285, 0.0728, 0.186], ["N", "2i", 0.1603, 0.6257, 0.8245], ["N", "2i", 0.2627, 0.1025, 0.9577], ["H", "2i", 0.0135, 0.6722, 0.5746], ["H", "2i", 0.0234, 0.1623, 0.7866], ["H", "2i", 0.0349, 0.5977, 0.1072], ["H", "2i", 0.0783, 0.9283, 0.5919], ["H", "2i", 0.2026, 0.5552, 0.427], ["H", "2i", 0.2431, 0.1906, 0.6424], ["H", "2i", 0.296, 0.314, 0.0378], ["H", "2i", 0.3084, 0.9701, 0.4541], ["H", "2i", 0.3201, 0.7711, 0.1612], ["H", "2i", 0.3215, 0.4466, 0.6532], ["H", "2i", 0.3789, 0.7197, 0.7577], ["H", "2i", 0.3843, 0.7399, 0.3536], ["H", "2i", 0.4384, 0.6014, 0.0299], ["H", "2i", 0.4634, 0.0225, 0.2144], ["S", "2i", 0.3789, 0.3058, 0.3941]]}}, "measured": ["Measured at 100 K: a = 7.940 Å, b = 10.660 Å, c = 11.810 Å, α = 113.84°, β = 92.39° and γ = 108.15° (Scott et al., Dalton transactions, 2014; COD 7032258). The relaxed volume is 5.9% smaller. In the measured cell, the relaxed fractional coordinates put the farthest atom 0.77 Å from its measured place. One Fe atom's 6 nearest N in the measured crystal lie at a mean of 2.17 Å, and in the relaxed one the same atoms lie at a mean of 1.94 Å. Either the calculation or the measurement may be at fault, since published coordinates are often much less sure than the cell."], "notes_on_the_results": {"notes": ["DFT reaches this structure both by itself and after a learned potential has taken the relaxation's first steps. No distortion of lower symmetry was looked for, except any that an order of spins or orbitals brings, so the crystal may be unstable against one.", "The crystal's relaxation moved far from the starting structure.", "Its volume ends 6% smaller than in the measured structure from which it began. The calculation leaves out thermal and zero-point expansion.", "The strongest bonds, judged by their lengths, form separate Fe₃C₃₆N₁₀H₂₈S₂ groups, and the shortest contact between those is H–H at 2.08 Å. Between atoms other than H it is C–N at 3.19 Å.", "The formation energy is relative to ferromagnetic bcc Fe, graphite, N₂ molecules, H₂ molecules and orthorhombic S₈.", "No moments survive from a start with parallel spins.", "The band gap is direct, at the zone-boundary point k = (0, 0.5, 0). Here k is in the reciprocal axes of the conventional cell.", "In our tests on crystals of molecules, so narrow a gap in r²SCAN+rVV10 was typically 40 to 50% narrower than HSE06's."]}, "run_times": {"relaxation_and_ground_state": ["The learned potential PET-OMat, first guess at the structure, which DFT may not use (79 atoms): 76 s on 4 vCPUs (AMD EPYC).", "r²SCAN+rVV10 single point, 34 runs: from 21 s (79 atoms, 24 k-points, light settings) to 3.3 min (79 atoms, 64 k-points, spin-polarised) on 16 vCPUs, summing to 42 min.", "r²SCAN+rVV10 relaxation, 20 runs: from 23 s (79 atoms, 12 k-points, 2 steps) to 14 min (158 atoms, 16 k-points, spin-polarised, 22 steps) on 16 vCPUs, summing to 71 min.", "r²SCAN+rVV10 single point with band energies, 2 runs (79 atoms, 12 k-points): 34 s (bands at 44 k-points) and 46 s (bands at 84 k-points) on 16 vCPUs (Intel Xeon).", "Together these used 31 vCPU-hours."]}}